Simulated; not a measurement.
{"formula": "Na2Mg(SeO4)2·2H2O", "space_group": "P-1", "property": "orbital make-up of the electronic states", "method": {"name": "r²SCAN, with Löwdin's projections of the states", "program": "our DFT code", "known_error": "In our tests on 61 crystals, our DFT code and VASP agreed within 0.05 eV on a centre and 1 point on a share nine times in ten, but another choice of orbitals often changes a share by 10 to 60% of itself, and typically moves a centre by 0.1 eV, or by 0.3 for an early metal's d and 0.7 for a metal's p."}, "notes": ["Our DFT code projects the states on free atoms' orbitals, made orthogonal by Löwdin's method, and our own script averages over energy, so counts and shares are approximate.", "A shell's centre is the mean energy of the middle 80% of its filled states, over all its element's atoms, and its marks are the means around their 10% and 90% points. Its count includes its share of the bonds, so a formally empty shell has one too.", "What a shell has below the lowest energy that is counted, as in the 2s bands of N, O and F, is left out, so its count can be short.", "Energies are from the valence-band top, and states are counted down to −12 eV. A shell may have gaps between its marks, so its centre is a mean and needn't be a level. Weight in a distant band can pull a mark far out, and the centre too.", "The shares of the highest filled and the lowest empty state are means over any states that are degenerate with them. Those within 0.3 eV can differ, since a flatter band nearby can outweigh that state.", "These states are calculated without spin–orbit coupling, which would split Se 4p.", "The remaining notes are on the crystal's structure and ground state.", "The gap in r²SCAN is typically 20 to 30% too narrow, by our tests."], "caution": "Some of these results are doubtful; see the notes after them.", "structure": {"cell": {"a": 5.533, "b": 5.918, "c": 7.191, "alpha": 108.45, "beta": 98.67, "gamma": 107.39}, "sites": [["Na", "2i", 0.3405, 0.7171, 0.2521], ["Mg", "1a", 0, 0, 0], ["H", "2i", 0.079, 0.1545, 0.7002], ["H", "2i", 0.1419, 0.1202, 0.3901], ["Se", "2i", 0.3331, 0.6662, 0.7594], ["O", "2i", 0.068, 0.9588, 0.2703], ["O", "2i", 0.0912, 0.6678, 0.8705], ["O", "2i", 0.2846, 0.3643, 0.6274], ["O", "2i", 0.3501, 0.8319, 0.6163], ["O", "2i", 0.3919, 0.2301, 0.058]], "relaxed_in": "r²SCAN", "starting_structure": "a calculated one from the Open Quantum Materials Database"}, "values": {"filled_shells": {"H 1s": {"electrons_per_atom": 0.4, "centre_eV": -6.6, "lower_mark_eV": -7.7, "upper_mark_eV": -3.9}, "Se 4p": {"electrons_per_atom": 1.4, "centre_eV": -4.96, "lower_mark_eV": -5.7, "upper_mark_eV": -3.3}, "O 2p": {"electrons_per_atom": 5.0, "centre_eV": -2.18, "lower_mark_eV": -6.0, "upper_mark_eV": -0.3}}, "shares_within_0.3_eV_of_the_valence_band_top_percent": {"O 2p": 99, "the rest": 1}, "shares_within_0.3_eV_of_the_conduction_band_bottom_percent": {"O 2p": 29, "H 1s": 3, "the rest": 68}, "shares_of_the_highest_filled_state_percent": {"O 2p": 99, "the rest": 1}, "shares_of_the_lowest_empty_state_percent": {"O 2p": 26, "H 1s": 3, "the rest": 71}}, "ground_state": {"method": "r²SCAN", "program": "our DFT code", "energy_above_hull_meV_per_atom": 0, "magnetic_order": "none"}, "notes_on_the_results": {"notes": ["The rest of the states lies in shells that aren't named, such as most elements' outer s, or in no orbital, as between the atoms. At the conduction-band bottom it is so large that the named shells are a poor description. Most metals' empty p shells aren't projected on, so their neighbours' counts and shares take in part of that weight."]}, "run_times": {"this_property": ["Our DFT code, r²SCAN single point with density of states (19 atoms, 100 k-points, 1,089-point k-mesh for the density of states): 39 s on 16 vCPUs (AMD EPYC)."]}}